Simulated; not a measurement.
{"material": "GaSe-type GaInSe₂ (Se–Ga–In–Se from the bottom) on SnSe₂, antiparallel", "series": ["One layer on SnSe₂, antiparallel, on a common lattice: the upper layer changes", "GaSe-type GaInSe₂ (Se–Ga–In–Se from the bottom) on one layer, antiparallel, on a common lattice: the lower layer changes"], "method": "Plane-wave PAW DFT in VASP, with static nuclei and a dipole correction, for a free-standing stack. It's relaxed in r²SCAN+rVV10 at 480 eV and 12×12 k-points, and again in each of rev-vdW-DF2, optB86b-vdW and LDA, on that method's own lattice. The layers are strained to one lattice, at which their tensions cancel, so there is no moiré. HSE06-D3(BJ) gives single points on the r²SCAN+rVV10 structures, at 350 eV and 9×9 k-points. Levels are generalised Kohn–Sham ones, on the mesh and the lines of symmetry, or for HSE06 on its mesh and at the main method's edges and valleys. Spin–orbit coupling is left out unless it's named, and starts with spin were tried in r²SCAN+rVV10. Each layer's type of structure is assumed, and it may never have been made in that form. The whole upper layer is shifted along the cell's long diagonal, and at each shift only its mean place in the plane is held. Each stacking keeps its symmetry, which in the hollows is threefold. Barriers and stresses are read from a Fourier series through those energies and slopes. Real bilayers switch by moving their walls, so the barrier gives no coercive field. The FFT grids are set by hand, so that compared runs share them, and VASP warns wherever one is under its accurate size.", "definitions": "In the eclipsed stacking the facing anions lie over each other, and the hollow ones are a third and two thirds of the cell's long diagonal from it. A stacking's letters are its planes' sites from the bottom, with capitals for the anions and a space between layers. Two layers are parallel if the sites run the same way from the first plane of each to its second. The binding energy is against the layers alone on the same lattice, per area of one interface, and a spacing is between the facing planes of atoms. The potential's step is the electrostatic potential in the vacuum above less that below, and so is positive where the dipole points up. An electron's vacuum level is that much higher below than above. The polarisation is the dipole per area, which is ε₀ times the step. The moved electrons are those that cross the middle of a gap as the layers are put together.", "known_errors": ["Against measurements, r²SCAN+rVV10's mean absolute error, as a share of their mean, is 16% for the steps of BN's and four dichalcogenides' parallel stacks of 2 to 6 layers (chiefly Wang et al., arXiv:2108.07659, and Cao et al., arXiv:2407.20303; 14 values, mostly too low; 18% in changes between like cases, with 13 of 16 the right way; mark met); 2.8% for a BN bilayer's steps up to 1.7 GPa (arXiv:2609.30491; 5 values, mostly too high; 13% in changes between like cases, with 10 of 10 the right way; mark met); 6% for the splittings at K between the layers of WSe₂ (2 values; 36% in changes between like cases, with 1 of 1 the right way; mark met); 7% for bilayers' shear modes (10 values, mostly too low; 29% in changes between like cases, with 4 of 4 the right way; mark met); 6% for their breathing modes (7 values, mostly too low; 48% in changes between like cases, with 5 of 5 the right way; mark met); 51% for a shear wall's width in WS₂ (Weston et al., arXiv:1911.12664, who don't define it; 1 value, too high; mark missed); 0.3% for hexagonal layers' lattice constants, against their bulk crystals' (11 values, mostly too high; 2.2% in changes between like cases, with 53 of 53 the right way; mark met); 1.6% for the distances between layers' middles, against their bulk crystals' (13 values, mostly too high; 3.4% in changes between like cases, with 67 of 67 the right way; mark met). The marks are our own, and were set beforehand.", "Barriers and binding energies weren't checked against measurements. In an early sample of these bilayers, the bridge's energy differs from the RPA's by 6% (40 cases, and 30% at worst) in r²SCAN+rVV10, and by 77% (40 cases, mostly above, and 124% at worst) in HSE06-D3(BJ). Neither the RPA nor HSE06-D3(BJ) has its own spacings, on which that energy depends steeply.", "The LDA has no long-range dispersion. Its binding energies in an early sample of bilayers differ from r²SCAN+rVV10's by 34% (144 cases, mostly below, and 50% at worst).", "In an early sample, Quantum ESPRESSO differs from VASP by 7% (47 cases, mostly below, and at worst −9.9 against +1.9 mV) in the step, and 11% (56 cases, mostly below, and 18% at worst) in the bridge's energy. Each such percentage is the sum of the differences' sizes over the sum of the values'. A later case can differ by more than the sample's worst.", "A Janus layer's own step differs between the codes through Quantum ESPRESSO's potentials, which were made for PBE. In one MoSSe layer its step is 11% under VASP's with PseudoDojo's and 5% over with SG15's, while harder potentials move VASP's by under 2%.", "Band edges and gaps weren't checked against measurements. These methods' gaps, HSE06's included, are usually under a free layer's quasiparticle gap."], "layers_from_the_bottom": [{"layer": "SnSe₂", "structure": "octahedral (T)", "r²SCAN+rVV10": {"own_lattice_constant_A": 3.816, "strain_percent": 0.74, "size_of_its_own_step_V": 0.0}}, {"layer": "GaSe-type GaInSe₂ (Se–Ga–In–Se from the bottom)", "structure": "of GaSe's type", "r²SCAN+rVV10": {"own_lattice_constant_A": 3.873, "strain_percent": -0.74, "size_of_its_own_step_V": 0.282}}], "symmetry": "The two hollow stackings aren't related by symmetry, so they can differ in energy, and their dipoles needn't be opposite.", "lattice_constant_A": {"r²SCAN+rVV10": 3.844, "rev-vdW-DF2": 3.871, "optB86b-vdW": 3.862, "LDA": 3.797}, "binding_energy_in_the_lower_hollow_meV_per_A2": {"r²SCAN+rVV10": 15.31, "LDA": 10.86}, "stackings": {"first hollow": {"sites": "AbC AccA", "spacing_A": {"r²SCAN+rVV10": 3.199, "rev-vdW-DF2": 3.083, "optB86b-vdW": 3.085, "LDA": 2.949}, "potential's_step_mV": {"r²SCAN+rVV10": -196.9, "rev-vdW-DF2": -92.5, "optB86b-vdW": -112.3, "LDA": -119.7, "HSE06-D3(BJ)": -220.8}, "upward_force_left_on_the_upper_layer_eV_per_A_per_cell": {"HSE06-D3(BJ)": -0.093}, "electrons_moved_up_1e12_per_cm2": {"r²SCAN+rVV10": [-2.84]}, "shear_mode_of_rigid_layers_per_cm": {"r²SCAN+rVV10": 13.8, "optB86b-vdW": 14.2, "LDA": 15.3}, "breathing_mode_of_rigid_layers_per_cm": {"r²SCAN+rVV10": 25.2, "rev-vdW-DF2": 25.7, "optB86b-vdW": 25.9, "LDA": 27.5}, "gap_eV": {"r²SCAN+rVV10": 0.762, "rev-vdW-DF2": 0.492, "rev-vdW-DF2 with spin–orbit coupling": 0.464, "optB86b-vdW": 0.518, "LDA": 0.482, "HSE06": 1.152}, "valence_and_conduction_edges_against_the_vacuum_above_eV": {"r²SCAN+rVV10": [-6.238, -5.477], "rev-vdW-DF2": [-6.089, -5.597], "rev-vdW-DF2 with spin–orbit coupling": [-6.041, -5.578], "optB86b-vdW": [-6.069, -5.551], "LDA": [-6.066, -5.583], "HSE06": [-6.483, -5.331]}, "their_places": {"r²SCAN+rVV10": ["0.25 of the way from Γ to K, with 15% and 85% on the layers from the bottom", "M, with 96% and 4% on the layers from the bottom"], "rev-vdW-DF2 with spin–orbit coupling": ["0.21 of the way from Γ to K, with 22% and 78% on the layers from the bottom", "M, with 95% and 5% on the layers from the bottom"], "HSE06": ["0.25 of the way from Γ to K, with 15% and 85% on the layers from the bottom", "M, with 97% and 3% on the layers from the bottom"]}}, "second hollow": {"sites": "AbC BaaB", "energy_over_the_first_hollow_meV_per_cell": {"r²SCAN+rVV10": 4.69, "LDA": 6.89, "HSE06-D3(BJ)": 3.38}, "spacing_A": {"r²SCAN+rVV10": 3.193, "rev-vdW-DF2": 3.066, "optB86b-vdW": 3.072, "LDA": 2.915}, "potential's_step_mV": {"r²SCAN+rVV10": -265.5, "rev-vdW-DF2": -190.7, "optB86b-vdW": -207.6, "LDA": -238.6, "HSE06-D3(BJ)": -278.1}, "upward_force_left_on_the_upper_layer_eV_per_A_per_cell": {"HSE06-D3(BJ)": -0.091}, "electrons_moved_up_1e12_per_cm2": {"r²SCAN+rVV10": [-0.62]}, "shear_mode_of_rigid_layers_per_cm": {"r²SCAN+rVV10": 13.6, "optB86b-vdW": 14.3, "LDA": 15.9}, "breathing_mode_of_rigid_layers_per_cm": {"r²SCAN+rVV10": 24.0, "rev-vdW-DF2": 24.2, "optB86b-vdW": 24.3, "LDA": 25.5}, "gap_eV": {"r²SCAN+rVV10": 0.665, "LDA": 0.324, "HSE06": 1.072}, "valence_and_conduction_edges_against_the_vacuum_above_eV": {"r²SCAN+rVV10": [-6.246, -5.581], "LDA": [-6.078, -5.754], "HSE06": [-6.49, -5.418]}, "their_places": {"r²SCAN+rVV10": ["0.25 of the way from Γ to K, with 14% and 86% on the layers from the bottom", "M, with 99% and 1% on the layers from the bottom"], "rev-vdW-DF2 with spin–orbit coupling": ["Γ, with 0% and 100% on the layers from the bottom", "M, with 98% and 2% on the layers from the bottom"], "HSE06": ["0.25 of the way from Γ to K, with 14% and 86% on the layers from the bottom", "M, with 99% and 1% on the layers from the bottom"]}}, "bridge": {"sites": "midway between the hollows", "energy_over_the_first_hollow_meV_per_cell": {"r²SCAN+rVV10": 18.3, "LDA": 21.8, "HSE06-D3(BJ)": 26.99}, "spacing_A": {"r²SCAN+rVV10": 3.323, "LDA": 3.078}, "potential's_step_mV": {"r²SCAN+rVV10": -227.2, "LDA": -165.5, "HSE06-D3(BJ)": -246.0}, "upward_force_left_on_the_upper_layer_eV_per_A_per_cell": {"HSE06-D3(BJ)": -0.089}}, "eclipsed": {"sites": "AbC CbbC", "energy_over_the_first_hollow_meV_per_cell": {"r²SCAN+rVV10": 78.36, "LDA": 77.65, "HSE06-D3(BJ)": 123.66}, "spacing_A": {"r²SCAN+rVV10": 3.907, "rev-vdW-DF2": 3.793, "optB86b-vdW": 3.788, "LDA": 3.737}, "potential's_step_mV": {"r²SCAN+rVV10": -228.9, "rev-vdW-DF2": -124.3, "optB86b-vdW": -142.6, "LDA": -169.0, "HSE06-D3(BJ)": -245.5}, "upward_force_left_on_the_upper_layer_eV_per_A_per_cell": {"HSE06-D3(BJ)": -0.075}}}, "sliding_between_the_hollows": {"change_in_the_step_from_the_first_to_the_second_mV": {"r²SCAN+rVV10": -68.6, "rev-vdW-DF2": -98.2, "optB86b-vdW": -95.3, "LDA": -118.9, "HSE06-D3(BJ)": -57.3}, "half_the_change_in_polarisation_pC_per_m": {"r²SCAN+rVV10": 0.304, "rev-vdW-DF2": 0.435, "optB86b-vdW": 0.422, "LDA": 0.527, "HSE06-D3(BJ)": 0.254}, "methods_agree_on_that_change's_sign": "yes", "methods_agree_on_the_lower_hollow": "yes", "barrier_from_the_lower_hollow_meV_per_cell": {"r²SCAN+rVV10": 18.51, "LDA": 22.37}, "barrier_from_the_lower_hollow_meV_per_A2": {"r²SCAN+rVV10": 1.447, "LDA": 1.792}, "barrier_from_the_higher_hollow_meV_per_cell": {"r²SCAN+rVV10": 13.83, "LDA": 15.48}, "largest_shear_stress_out_of_the_lower_hollow_MPa": {"r²SCAN+rVV10": 295.0, "LDA": 361.0}}, "r²SCAN+rVV10_along_the_long_diagonal": {"shift_from_the_eclipsed_stacking_A": [0.0, 1.11, 2.219, 2.774, 3.329, 3.884, 4.439, 5.548], "energy_meV_per_cell": [78.36, 49.63, 0.0, 9.48, 18.3, 13.4, 4.69, 51.43], "spacing_A": [3.907, 3.602, 3.199, 3.265, 3.323, 3.273, 3.193, 3.615], "potential's_step_mV": [-228.9, -219.4, -196.9, -205.0, -227.2, -252.2, -265.5, -234.6]}, "r²SCAN+rVV10_structure_in_the_first_hollow": {"cell_A": [[3.329, -1.922, 0.0], [3.329, 1.922, 0.0], [0.0, 0.0, 26.0]], "fractional_positions": {"Se": "0.0000 0.0000 0.2793; 0.6667 0.6667 0.4001; 0.0000 0.0000 0.5232; 0.0000 0.0000 0.7197", "Sn": "0.3333 0.3333 0.3397", "Ga": "0.6667 0.6667 0.5666", "In": "0.6667 0.6667 0.6672"}}, "run_times": ["r²SCAN+rVV10 relaxation in VASP, 10 runs (3 to 4 atoms): 83 to 570 s each on 8 vCPUs (AMD EPYC, Intel Xeon).", "r²SCAN+rVV10 relaxation in VASP, 10 runs (4 to 7 atoms): 434 to 835 s each on 16 vCPUs (AMD EPYC, Intel Xeon).", "r²SCAN+rVV10 single point and bands in VASP, 2 runs (7 atoms): 168 to 319 s each on 32 vCPUs (AMD EPYC).", "r²SCAN+rVV10 single points in VASP, 2 runs (7 atoms): 793 to 825 s each on 16 vCPUs (AMD EPYC).", "rev-vdW-DF2 relaxation in VASP, 13 runs (3 to 7 atoms): 34 to 548 s each on 8 vCPUs (AMD EPYC).", "rev-vdW-DF2 relaxation in VASP, 5 runs (7 atoms): 297 to 512 s each on 16 vCPUs (AMD EPYC).", "rev-vdW-DF2 single point and bands in VASP, 2 runs (7 atoms): 116 to 179 s each on 16 vCPUs (AMD EPYC).", "rev-vdW-DF2 single point and bands with spin–orbit coupling in VASP, 2 runs (7 atoms): 704 to 766 s each on 32 vCPUs (AMD EPYC).", "rev-vdW-DF2 single points in VASP, 2 runs (7 atoms): 430 to 633 s each on 8 vCPUs (AMD EPYC, Intel Xeon).", "optB86b-vdW relaxation in VASP, 13 runs (3 to 7 atoms): 55 to 361 s each on 8 vCPUs (AMD EPYC, Intel Xeon).", "optB86b-vdW relaxation in VASP, 5 runs (7 atoms): 256 to 544 s each on 16 vCPUs (AMD EPYC, Intel Xeon).", "optB86b-vdW single point and bands in VASP, 2 runs (7 atoms): 209 to 259 s each on 16 vCPUs (AMD EPYC, Intel Xeon).", "optB86b-vdW single points in VASP, 2 runs (7 atoms): 544 to 727 s each on 8 vCPUs (AMD EPYC, Intel Xeon).", "LDA relaxation in VASP, 13 runs (3 to 7 atoms): 24 to 322 s each on 8 vCPUs (AMD EPYC, Intel Xeon).", "LDA relaxation in VASP, 5 runs (7 atoms): 348 to 538 s each on 16 vCPUs (AMD EPYC, Intel Xeon).", "LDA single point and bands in VASP, 2 runs (7 atoms): 121 to 195 s each on 16 vCPUs (AMD EPYC, Intel Xeon).", "LDA single points in VASP, 2 runs (7 atoms): 543 to 548 s each on 8 vCPUs (AMD EPYC).", "HSE06-D3(BJ) single point in VASP, 4 runs (7 atoms): 1,401 to 1,858 s each on 32 vCPUs (AMD EPYC).", "r²SCAN+rVV10 single points with spin in VASP, 2 runs (7 atoms): 575 to 710 s each on 16 vCPUs (AMD EPYC).", "r²SCAN+rVV10 single points of the layers, together and alone, in VASP, 2 runs (7 atoms): 328 to 429 s each on 16 vCPUs (AMD EPYC, Intel Xeon).", "r²SCAN+rVV10 relaxation in VASP (7 atoms): 765 s on 32 vCPUs (AMD EPYC)."]}